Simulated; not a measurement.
{"formula": "Ca2PdPt3Zn4", "space_group": "P-4m2", "property": "Bader charges", "method": {"name": "r²SCAN, with Bader's analysis of the density", "program": "our DFT code", "known_error": "In our tests on over 100 crystals, our DFT code's and VASP's mean charges of an element differed by 0.01 e in the median, and by about 0.3 e at most, in perchlorates, where our DFT code's match a calculation with all the electrons."}, "notes": ["Sites are numbered by element in the order of the structure's list, and are given only where an element's atoms differ by 0.05 e or more.", "A Bader charge is not an oxidation state: in a salt it's usually smaller, and in an alloy it also counts how the atoms share the space.", "Our own script averages the atoms' charges, and gives any maximum of the density on a bond between two like atoms of a non-metal or metalloid to those atoms.", "Electrons between the atoms, as in an electride, count as an atom's unless the density has a maximum there.", "The values leave out spin–orbit coupling."], "values": {"mean_charges_e": {"Ca": 1.47, "Pd": -0.51, "Pt": -1.24, "Zn": 0.32}, "charges_of_unlike_sites_e": {"Pt1": -0.98, "Pt2": -1.37, "Zn1": 0.39, "Zn2": 0.38, "Zn3": 0.26}, "mean_basin_volumes_Å3": {"Ca": 13.7, "Pd": 20.2, "Pt": 26.6, "Zn": 14.2}}, "structure": {"cell": {"a": 4.161, "c": 10.625}, "sites": [["Ca", "2g", 0, 0.5, 0.2455], ["Pd", "1a", 0, 0, 0], ["Pt", "1b", 0.5, 0.5, 0], ["Pt", "2g", 0, 0.5, 0.637], ["Zn", "1c", 0.5, 0.5, 0.5], ["Zn", "1d", 0, 0, 0.5], ["Zn", "2g", 0, 0.5, 0.8681]], "relaxed_in": "r²SCAN", "starting_structure": "a calculated one from the Alexandria database"}, "ground_state": {"method": "r²SCAN", "program": "our DFT code", "energy_above_hull_meV_per_atom": 35, "magnetic_order": "none"}, "run_times": {"this_property": ["Our DFT code, r²SCAN single point with Bader charges (10 atoms, 486 k-points): 45 s on 4 vCPUs (AMD EPYC)."]}}